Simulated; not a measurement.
{"material": "amorphous SiO₂/largely crystalline HfO₂ with an oxide layer of 50% Dy and 50% Hg", "family": "dipole layers between amorphous silica and largely crystalline hafnia", "design": {"dopant": "Hg", "codopant": "Dy", "share": 50}, "added_cations_1e14_per_cm2": {"Dy": 3.63, "Hg": 3.63}, "method": "Learned potentials made this structure. NEP89 quenched the two films, and PET-MAD relaxed them, and then, with every mass set to 25 u, melted the middle of the stack at 5000 K, held it at 3200 K for 4.5 ps, cooled it to 1400 K in 9 ps and then to 100 K, and relaxed it. r²SCAN in our DFT code at 500 eV (PAW, Γ point, dipole correction) then relaxed it for up to 12 steps, towards 0.12 eV/Å. Atoms tagged 0 stayed where the potentials put them, and those tagged 2 moved as one body. The undoped stacks' and crystalline oxides' values were calculated beforehand in our DFT code, with the same PAW files. A threshold shift is the vacuum step of a blank, which is the same stack with a layer of HfO₂, less this stack's. The learned potential is poor for open 4f shells, so it melted Y in place of Dy, and only the DFT relaxation tells the two apart. There Dy is trivalent, with its 4f electrons held in the core, so their levels are left out of the gap.", "check_against_measurements": "This method missed its check: for six elements, differences between mean shifts were 0.32 V off, where 0.25 was allowed and predicting no change gives 0.44. That supports a large change's direction, and not its size. The other quantities are unchecked. Measured with Dy alone, in other stacks: about −0.25 V from a 1 nm cap, of which an unknown share reached the interface (Van Elshocht et al., Journal of Vacuum Science and Technology B 27, 209, 2009). No measured shift was compared for Hg.", "limits": "There is no silicon channel, gate metal or fixed charge, and the layer was put at the interface by hand. The potentials have no explicit long-range electrostatics. PET-MAD's energies favour large dipoles more than r²SCAN's do, so it probably exaggerates differences between layers. The slab's free faces can set its gap. The melt's height is fixed by an assumed volume for each oxide, which the added thickness mostly repeats.", "note": "This is one small glass. Its step scatters from glass to glass by 0.6 to 1.2 V, depending on the layer, so only the mean of many is a prediction. A state's shares are as our DFT code divides it among the atoms, and another division would give other shares.", "caution": "Some of these results are doubtful; see the notes after them.", "zero_of_the_shifts": "The blank only adds HfO₂ to HfO₂, which should shift nothing, yet its vacuum step lies 0.26 ± 0.05 V from that of the stack with no layer, for an unknown cause. So the zero of these shifts is unsure by about that much, and those from the blank were mostly more negative than the measured ones.", "r2SCAN": {"vacuum_step_hafnia_less_silica_eV": -1.063, "slab_gap_eV": 2.875, "highest_filled_state_shares": {"Si": 0.0, "O": 0.95, "Hf": 0.04, "Hg": 0.0, "Dy": 0.0}, "lowest_empty_state_shares": {"Si": 0.02, "O": 0.51, "Hf": 0.03, "Hg": 0.42, "Dy": 0.01}, "threshold_shift_V": -0.538, "largest_force_left_eV_per_angstrom": 1.454, "dopants": {"Dy": {"effective_coordination_number": 5.37, "oxygen_bond_angstrom": 2.264, "share_of_its_oxygens_on_Si": 0.42, "share_of_its_oxygens_on_Hf": 0.68}, "Hg": {"effective_coordination_number": 2.41, "oxygen_bond_angstrom": 2.077, "share_of_its_oxygens_on_Si": 0.44, "share_of_its_oxygens_on_Hf": 0.56}}, "Si_O_Si_bridges": 41, "oxygens_on_one_Si": 14, "O_O_bonds": 0}, "structure_from_the_learned_potentials": {"cell_angstrom": [10.5, 10.5, 29.0], "elements": "Si Si Si Si O Si O O O O O O O O Si O Si O O O O Si Si O Si O Si Si O Si O Si O O Si O O Si Si O Si O O O Si O Si O O O O O O O O Si O O O Si O O O O O O Si O O O Si O O O O Hf Hf Hf O O Hf O Hf O Hf O O Hf O O Hf Hf O O Hf Hf O O Hf Hf O O O O Hf O O Hf O Hf O O Hf O O O O O O O Hf O O O O Hf Hf O O O O O Hf Hf O O O O O O O O Hf Hf Hg O O Hg O Hg Dy Dy Hg O O O O Dy O O Dy O", "tags": "101101010100101010011001100100000010100100011100110111110010110101011110122222222111122111122121111111221112212121212212111211212211122212122222111111111111111111", "positions_angstrom": [[2.408, 6.318, 16.441], [0.029, 0.477, 6.226], [5.867, 1.214, 10.852], [1.247, 1.05, 9.854], [0.359, 4.674, 5.587], [8.838, 2.172, 10.967], [9.82, 3.483, 7.609], [7.586, 2.346, 14.752], [0.684, 6.24, 7.797], [9.711, 4.14, 14.599], [0.181, 1.954, 5.575], [3.672, 9.9, 7.878], [10.33, 7.293, 10.049], [10.15, 7.222, 5.598], [4.629, 3.878, 9.498], [7.643, 7.976, 5.676], [10.356, 5.995, 9.15], [6.54, 6.491, 7.474], [8.519, 3.264, 5.306], [5.357, 0.014, 9.868], [3.4, 8.056, 12.834], [5.299, 6.483, 8.486], [2.772, 0.63, 7.277], [1.932, 4.256, 12.422], [9.071, 2.676, 14.176], [7.267, 3.893, 7.528], [9.726, 9.904, 8.747], [1.968, 4.968, 10.968], [4.418, 3.445, 7.978], [9.18, 8.419, 6.103], [9.658, 9.838, 5.427], [4.358, 3.107, 6.407], [4.987, 6.878, 5.395], [2.139, 1.494, 8.505], [8.251, 8.319, 13.63], [1.559, 10.446, 6.435], [2.852, 7.854, 16.54], [0.732, 6.16, 6.167], [6.57, 6.749, 5.886], [5.18, 7.98, 9.119], [3.713, 6.039, 6.058], [9.44, 8.628, 7.722], [3.912, 6.239, 7.662], [5.352, 2.681, 10.294], [4.347, 9.371, 9.286], [2.379, 6.552, 11.018], [8.556, 4.02, 8.483], [9.779, 0.637, 7.671], [7.227, 9.532, 13.507], [0.938, 8.739, 11.774], [2.232, 6.563, 5.665], [10.237, 1.633, 10.294], [5.432, 5.297, 9.584], [7.689, 10.129, 16.343], [8.375, 3.336, 9.923], [9.953, 8.444, 11.085], [7.074, 5.351, 5.235], [8.817, 5.601, 8.806], [9.081, 2.607, 12.506], [9.993, 3.36, 5.998], [0.649, 4.852, 10.037], [2.219, 1.402, 11.091], [3.708, 4.437, 5.71], [0.789, 10.04, 9.342], [3.584, 1.677, 6.318], [4.732, 9.985, 15.699], [7.146, 3.866, 5.904], [3.218, 4.098, 10.304], [3.192, 9.043, 10.385], [9.051, 9.527, 10.188], [2.429, 8.134, 11.482], [5.812, 2.971, 5.674], [2.233, 5.735, 18.019], [0.634, 6.598, 23.712], [7.637, 6.597, 23.705], [4.137, 10.479, 22.234], [5.886, 2.643, 23.335], [7.636, 10.48, 22.236], [5.886, 4.114, 21.942], [9.388, 6.642, 21.749], [9.385, 2.643, 23.341], [5.723, 0.039, 18.131], [4.013, 9.25, 17.455], [5.587, 5.172, 18.142], [9.632, 1.336, 19.626], [5.887, 6.641, 21.749], [9.387, 4.114, 21.951], [3.358, 2.543, 12.324], [8.894, 7.92, 17.578], [4.064, 5.609, 20.188], [7.625, 9.458, 18.306], [7.637, 5.228, 22.232], [7.632, 3.791, 23.762], [0.593, 7.866, 19.497], [0.637, 5.23, 22.237], [3.966, 3.961, 17.519], [6.649, 2.558, 18.237], [7.538, 8.011, 19.778], [0.569, 4.136, 18.485], [2.422, 1.121, 19.558], [5.013, 1.16, 12.251], [4.75, 4.19, 13.089], [2.383, 1.394, 21.752], [2.385, 9.367, 21.951], [7.594, 4.312, 18.144], [0.689, 0.146, 20.182], [9.443, 0.068, 18.138], [0.634, 10.481, 22.238], [5.888, 1.391, 21.752], [5.673, 6.709, 19.521], [2.382, 6.645, 21.754], [0.686, 5.344, 20.106], [4.136, 5.229, 22.233], [2.663, 2.126, 13.989], [4.138, 6.596, 23.707], [3.957, 2.559, 19.076], [9.385, 9.365, 21.946], [4.137, 3.788, 23.76], [4.138, 0.21, 20.202], [5.887, 9.363, 21.945], [5.694, 1.414, 19.601], [7.636, 0.432, 20.0], [5.906, 8.005, 17.717], [0.636, 1.348, 23.712], [10.161, 1.637, 14.849], [9.324, 6.968, 19.415], [2.386, 2.642, 23.338], [9.549, 5.47, 17.93], [7.635, 9.039, 23.762], [0.633, 9.04, 23.763], [7.598, 5.423, 19.887], [2.599, 0.033, 17.916], [2.3, 6.907, 19.729], [2.385, 7.893, 23.339], [4.137, 9.038, 23.761], [0.636, 3.791, 23.765], [1.044, 5.95, 15.649], [7.636, 1.348, 23.711], [3.936, 7.997, 19.231], [4.135, 1.346, 23.706], [2.386, 4.115, 21.948], [9.386, 1.394, 21.755], [5.886, 7.891, 23.335], [9.385, 7.892, 23.335], [5.025, 9.652, 13.528], [7.486, 1.213, 10.955], [1.852, 3.393, 17.08], [4.118, 6.112, 13.11], [9.248, 3.049, 18.534], [6.185, 4.287, 14.696], [1.394, 3.594, 14.896], [9.356, 6.259, 15.76], [6.461, 7.454, 15.875], [9.475, 8.46, 14.726], [7.506, 6.918, 14.19], [7.534, 4.988, 16.247], [8.951, 7.92, 12.216], [6.161, 1.17, 16.093], [3.54, 5.305, 15.861], [0.931, 2.538, 19.598], [9.75, 10.259, 15.982], [4.786, 2.877, 16.205]]}, "structure_after_r2SCAN": {"cell_angstrom": [10.5, 10.5, 29.0], "elements": "Si Si Si Si O Si O O O O O O O O Si O Si O O O O Si Si O Si O Si Si O Si O Si O O Si O O Si Si O Si O O O Si O Si O O O O O O O O Si O O O Si O O O O O O Si O O O Si O O O O Hf Hf Hf O O Hf O Hf O Hf O O Hf O O Hf Hf O O Hf Hf O O Hf Hf O O O O Hf O O Hf O Hf O O Hf O O O O O O O Hf O O O O Hf Hf O O O O O Hf Hf O O O O O O O O Hf Hf Hg O O Hg O Hg Dy Dy Hg O O O O Dy O O Dy O", "tags": "101101010100101010011001100100000010100100011100110111110010110101011110122222222111122111122121111111221112212121212212111211212211122212122222111111111111111111", "positions_angstrom": [[2.098, 6.432, 16.048], [0.029, 0.477, 6.226], [5.835, 1.208, 10.845], [1.221, 1.04, 9.827], [0.359, 4.674, 5.587], [8.797, 2.147, 10.908], [9.82, 3.483, 7.609], [7.38, 2.362, 14.579], [0.684, 6.24, 7.797], [9.566, 4.064, 14.522], [0.181, 1.954, 5.575], [3.672, 9.9, 7.878], [10.402, 7.347, 9.908], [10.15, 7.222, 5.598], [4.621, 3.878, 9.493], [7.643, 7.976, 5.676], [10.353, 5.989, 9.126], [6.54, 6.491, 7.474], [8.519, 3.264, 5.306], [5.315, 0.014, 9.868], [3.287, 8.008, 12.821], [5.299, 6.483, 8.486], [2.772, 0.63, 7.277], [1.867, 4.302, 12.355], [8.914, 2.611, 14.081], [7.267, 3.893, 7.528], [9.726, 9.904, 8.747], [1.944, 4.983, 10.896], [4.418, 3.445, 7.978], [9.18, 8.419, 6.103], [9.658, 9.838, 5.427], [4.358, 3.107, 6.407], [4.987, 6.878, 5.395], [2.139, 1.494, 8.505], [7.935, 8.058, 13.18], [1.559, 10.446, 6.435], [2.637, 7.936, 16.128], [0.732, 6.16, 6.167], [6.57, 6.749, 5.886], [5.16, 7.978, 9.121], [3.713, 6.039, 6.058], [9.44, 8.628, 7.722], [3.912, 6.239, 7.662], [5.345, 2.67, 10.254], [4.317, 9.362, 9.298], [2.369, 6.557, 10.879], [8.556, 4.02, 8.483], [9.779, 0.637, 7.671], [6.861, 9.11, 12.651], [0.859, 8.675, 11.768], [2.232, 6.563, 5.665], [10.202, 1.615, 10.246], [5.418, 5.298, 9.588], [7.269, 10.114, 15.923], [8.345, 3.332, 9.9], [9.928, 8.382, 11.003], [7.074, 5.351, 5.235], [8.817, 5.601, 8.806], [9.016, 2.605, 12.429], [9.993, 3.36, 5.998], [0.596, 4.834, 10.018], [2.177, 1.39, 11.07], [3.708, 4.437, 5.71], [0.783, 10.03, 9.33], [3.584, 1.677, 6.318], [4.278, 10.292, 15.39], [7.146, 3.866, 5.904], [3.177, 4.076, 10.25], [3.146, 9.055, 10.384], [9.038, 9.522, 10.18], [2.376, 8.117, 11.456], [5.812, 2.971, 5.674], [1.916, 5.867, 17.62], [0.243, 6.64, 23.313], [7.246, 6.639, 23.306], [3.746, 10.52, 21.836], [5.495, 2.685, 22.936], [7.246, 10.522, 21.837], [5.496, 4.156, 21.544], [8.998, 6.684, 21.351], [8.995, 2.684, 22.943], [5.365, 0.091, 17.784], [3.652, 9.364, 17.113], [5.277, 5.272, 17.763], [9.241, 1.376, 19.247], [5.497, 6.683, 21.35], [8.996, 4.156, 21.552], [3.304, 2.485, 12.227], [8.566, 7.989, 17.195], [3.678, 5.647, 19.766], [7.238, 9.492, 17.916], [7.246, 5.27, 21.833], [7.242, 3.832, 23.364], [0.224, 7.934, 19.117], [0.246, 5.272, 21.839], [3.628, 4.066, 17.23], [6.314, 2.591, 17.902], [7.151, 8.039, 19.374], [0.199, 4.181, 18.118], [2.034, 1.203, 19.169], [5.0, 1.207, 12.246], [4.673, 4.203, 12.767], [1.992, 1.436, 21.354], [1.994, 9.408, 21.552], [7.256, 4.35, 17.811], [0.303, 0.204, 19.773], [9.0, 0.122, 17.759], [0.244, 10.522, 21.839], [5.497, 1.433, 21.353], [5.298, 6.783, 19.143], [1.992, 6.687, 21.355], [0.321, 5.414, 19.706], [3.746, 5.271, 21.835], [2.562, 2.185, 13.886], [3.747, 6.637, 23.309], [3.616, 2.616, 18.721], [8.995, 9.407, 21.547], [3.746, 3.83, 23.362], [3.744, 0.258, 19.801], [5.496, 9.405, 21.546], [5.31, 1.457, 19.261], [7.246, 0.462, 19.634], [5.532, 8.059, 17.295], [0.245, 1.39, 23.314], [9.875, 1.469, 14.707], [8.977, 7.016, 19.049], [1.995, 2.684, 22.939], [9.183, 5.531, 17.578], [7.244, 9.081, 23.364], [0.242, 9.082, 23.364], [7.242, 5.45, 19.545], [2.195, 0.093, 17.543], [1.937, 6.984, 19.344], [1.994, 7.935, 22.94], [3.746, 9.079, 23.363], [0.246, 3.833, 23.366], [0.722, 6.12, 15.278], [7.246, 1.39, 23.313], [3.589, 8.075, 18.868], [3.745, 1.388, 23.308], [1.996, 4.157, 21.55], [8.995, 1.436, 21.357], [5.496, 7.933, 22.936], [8.994, 7.934, 22.937], [5.203, 9.668, 13.735], [7.457, 1.19, 10.897], [1.578, 3.477, 16.81], [4.031, 6.118, 12.938], [8.891, 3.104, 18.177], [6.023, 4.273, 14.341], [1.307, 3.76, 14.602], [9.057, 6.227, 15.414], [6.157, 7.328, 15.544], [9.006, 8.371, 14.368], [7.17, 6.724, 13.829], [7.245, 4.978, 15.915], [8.875, 7.62, 11.947], [5.859, 1.366, 15.898], [3.14, 5.328, 15.453], [0.542, 2.604, 19.244], [9.404, 10.097, 15.674], [4.477, 3.05, 15.9]]}, "notes_on_the_results": {"known_limit": "Where our DFT code holds a lanthanide's 4f shell in the core, it uses pslibrary's PAW files with an added f projector. That projector was set by agreement with VASP, so a repeat in VASP isn't wholly independent. "}, "run_times": ["melt and quench of 2 cells with the learned potential PET-MAD, 64 runs (162 atoms): 2,277 to 5,205 s each on 4 vCPUs (AMD EPYC, Intel Xeon).", "r²SCAN relaxation in our DFT code, 122 runs (162 atoms): 187 to 1,549 s each on 16 vCPUs (AMD EPYC, Intel Xeon).", "HSE06 single point in our DFT code, 3 runs (162 atoms): 560 to 1,473 s each on 16 vCPUs (AMD EPYC, Intel Xeon)."]}